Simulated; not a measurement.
{"formula": "SiH", "space_group": "P-3m1", "property": "electric field gradients and quadrupole couplings", "method": {"name": "r²SCAN+rVV10", "program": "dft", "known_error": "In our tests on 74 crystals, 83 quadrupole couplings of various elements lay typically 10% from the measured ones, and within 25% four times in five, though small ones can be far off."}, "notes": ["The gradients are for atoms at rest. Vzz is the tensor's principal value of largest size. A coupling is the size of eQVzz/h, for the isotope's tabulated quadrupole moment Q (Stone, IAEA, INDC(NDS)-0833, 2021).", "Our tests had no ²H.", "The remaining notes are on the crystal's structure and ground state.", "The gap in r²SCAN+rVV10 is typically 20 to 30% too narrow, by our tests."], "values": {"sites": {"Si": {"Vzz_1e21_V_per_m2": -1.17, "asymmetry": 0.0}, "H": {"Vzz_1e21_V_per_m2": 1.38, "asymmetry": 0.0, "Vzz_axis": "along c (towards a neighbouring Si)", "isotope": "2H", "quadrupole_coupling_size_MHz": 0.095, "highest_NQR_line_MHz": 0.072}}}, "structure": {"cell": {"a": 3.869, "c": 4.992}, "sites": [["Si", "2d", "1/3", "2/3", 0.0717], ["H", "2d", "1/3", "2/3", 0.3706]], "relaxed_in": "r²SCAN+rVV10", "starting_structure": "a measured one from the Crystallography Open Database"}, "ground_state": {"method": "r²SCAN+rVV10", "program": "dft", "energy_above_hull_meV_per_atom": 49, "magnetic_order": "none"}, "notes_on_the_results": {"notes": ["The remaining notes are on the crystal's structure and ground state.", "Its volume ends 6% smaller and its cell's c ends 8% shorter than in the measured structure from which it began. The calculation leaves out thermal and zero-point expansion."]}, "run_times": {"this_property": ["r²SCAN+rVV10 single point with electric field gradients (4 atoms, 800 k-points): 5 s on 4 vCPUs (AMD EPYC)."]}}